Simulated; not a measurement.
{"formula": "La8Rh2IrPt", "space_group": "P2/m", "property": "Bader charges", "method": {"name": "r²SCAN, with Bader's analysis of the density", "program": "our DFT code", "known_error": "In our tests on over 100 crystals, our DFT code's and VASP's mean charges of an element differed by 0.01 e in the median, and by about 0.3 e at most, in perchlorates, where our DFT code's match a calculation with all the electrons."}, "notes": ["A Bader charge is not an oxidation state: in a salt it's usually smaller, and in an alloy it also counts how the atoms share the space.", "Our own script averages the atoms' charges, and gives any maximum of the density on a bond between two like atoms of a non-metal or metalloid to those atoms.", "Electrons between the atoms, as in an electride, count as an atom's unless the density has a maximum there.", "The values leave out spin–orbit coupling."], "structure": {"cell": {"a": 6.872, "b": 8.578, "c": 6.876, "beta": 90.03}, "sites": [["La", "2m", 0.2184, 0, 0.8346], ["La", "2n", 0.2151, 0.5, 0.8393], ["La", "4o", 0.2768, 0.2441, 0.3363], ["Rh", "2i", 0, 0.2504, 0], ["Ir", "1g", 0.5, 0, 0.5], ["Pt", "1h", 0.5, 0.5, 0.5]], "relaxed_in": "r²SCAN", "starting_structure": "a calculated one from the Alexandria database"}, "values": {"mean_charges_e": {"La": 1.1, "Rh": -2.12, "Ir": -2.33, "Pt": -2.19}, "mean_basin_volumes_Å3": {"La": 31.5, "Rh": 37.1, "Ir": 39.2, "Pt": 40.2}}, "ground_state": {"method": "r²SCAN", "program": "our DFT code", "energy_above_hull_meV_per_atom": 41, "magnetic_order": "none"}, "run_times": {"this_property": ["Our DFT code, r²SCAN single point with Bader charges (12 atoms, 200 k-points): 28 s on 16 vCPUs (AMD EPYC)."]}}